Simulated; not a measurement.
{"formula": "Sc3PtZn", "space_group": "Cmcm", "property": "Bader charges", "method": {"name": "r²SCAN, with Bader's analysis of the density", "program": "our DFT code", "known_error": "In our tests on over 100 crystals, our DFT code's and VASP's mean charges of an element differed by 0.01 e in the median, and by about 0.3 e at most, in perchlorates, where our DFT code's match a calculation with all the electrons."}, "notes": ["Sites are numbered by element in the order of the structure's list, and are given only where an element's atoms differ by 0.05 e or more.", "A Bader charge is not an oxidation state: in a salt it's usually smaller, and in an alloy it also counts how the atoms share the space.", "Our own script averages the atoms' charges, and gives any maximum of the density on a bond between two like atoms of a non-metal or metalloid to those atoms.", "Electrons between the atoms, as in an electride, count as an atom's unless the density has a maximum there.", "The values leave out spin–orbit coupling.", "The remaining notes are on the crystal's structure and ground state.", "r²SCAN can give a metal moments that are too large, or that the real one lacks, and can choose the wrong order."], "caution": "The crystal's structure or ground state is in some doubt; see the notes after the results.", "structure": {"cell": {"a": 4.677, "b": 17.65, "c": 4.678}, "sites": [["Sc", "4c", 0, 0.0634, 0.25], ["Sc", "4c", 0, 0.2498, 0.25], ["Sc", "4c", 0, 0.4354, 0.25], ["Pt", "4c", 0, 0.6593, 0.25], ["Zn", "4c", 0, 0.8465, 0.25]], "relaxed_in": "r²SCAN", "starting_structure": "a calculated one from the Alexandria database"}, "values": {"mean_charges_e": {"Sc": 1.27, "Pt": -2.48, "Zn": -1.11}, "charges_of_unlike_sites_e": {"Sc1": 1.11, "Sc2": 1.59, "Sc3": 1.12}, "mean_basin_volumes_Å3": {"Sc": 13.6, "Pt": 31.6, "Zn": 22.3}, "electrons_outside_the_atoms_per_formula_unit": 0.23}, "ground_state": {"method": "r²SCAN", "program": "our DFT code", "energy_above_hull_meV_per_atom": 88, "magnetic_order": "antiferromagnetic", "kind_of_order_is_decided_in_this_method": false}, "notes_on_the_results": {"notes": ["The density has maxima away from the nuclei, whose 0.23 electrons per formula unit belong to no atom.", "The remaining notes are on the crystal's structure and ground state.", "The magnetic order is undecided, since the lowest states are too close to rank with confidence."]}, "run_times": {"this_property": ["Our DFT code, r²SCAN single point with Bader charges (20 atoms, 280 k-points, spin-polarised): 4.0 min on 16 vCPUs (Intel Xeon)."]}}